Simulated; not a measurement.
{"formula": "CsGd(SO4)2", "space_group": "P-3", "property": "electric field gradients and quadrupole couplings", "method": {"name": "r²SCAN", "program": "dft", "known_error": "In our tests on 74 crystals, none a known magnet or with a U, 83 quadrupole couplings lay typically 10% from the measured ones, but small ones can be far off, and in four salts with nearly degenerate d orbitals Fe's Mössbauer splittings were mostly 1.6 to 3 times too large."}, "notes": ["The gradients are for atoms at rest. Vzz is the tensor's principal value of largest size. A coupling is the size of eQVzz/h, for the isotope's tabulated quadrupole moment Q (Stone, IAEA, INDC(NDS)-0833, 2021). A site's number counts its element's sites in the structure's order.", "Spin–orbit coupling is left out, which can move the gradients at and beside Gd. In our tests it moved some heavy elements' by next to nothing, and Bi's in Bi₂Se₃ by over half.", "The gradient at Gd is less sure than the known error says: in our tests on three metals, Gd's was 0.4 to 1.6 times the measured one.", "The gradients are those of the magnetic state, whose order, uneven filling of the orbitals or slight distortion can give a site a gradient or an asymmetry that the structure's symmetry forbids. Where it makes a site's atoms differ, the largest is given. An NQR line leaves out the hyperfine field of that order, which would split it.", "The remaining notes are on the crystal's structure and ground state.", "The gap in r²SCAN is typically 20 to 30% too narrow, by our tests.", "r²SCAN can choose the wrong magnetic order, or give one to a crystal that really has none."], "caution": "The crystal's structure or ground state is in some doubt; see the notes after the results.", "values": {"sites": {"Cs": {"Vzz_1e21_V_per_m2": 5.24, "asymmetry": 0.0, "isotope": "133Cs", "quadrupole_coupling_size_MHz": 0.434, "highest_NQR_line_MHz": 0.093}, "Gd": {"Vzz_1e21_V_per_m2": -4.23, "asymmetry": 0.0, "isotope": "155Gd", "quadrupole_coupling_size_MHz": 130, "highest_NQR_line_MHz": 65.0}, "S": {"Vzz_1e21_V_per_m2": -3.0, "asymmetry": 0.0, "isotope": "33S", "quadrupole_coupling_size_MHz": 5.04, "highest_NQR_line_MHz": 2.52}, "O1": {"Vzz_1e21_V_per_m2": 12.8, "asymmetry": 0.0, "Vzz_axis": "along c (towards a neighbouring S)", "isotope": "17O", "quadrupole_coupling_size_MHz": 7.91, "highest_NQR_line_MHz": 2.37}, "O2": {"Vzz_1e21_V_per_m2": 13.8, "asymmetry": 0.01, "Vzz_axis": "towards a neighbouring S", "isotope": "17O", "quadrupole_coupling_size_MHz": 8.53, "highest_NQR_line_MHz": 2.56}}}, "structure": {"cell": {"a": 5.361, "c": 8.753}, "sites": [["Cs", "1a", 0, 0, 0], ["Gd", "1b", 0, 0, 0.5], ["S", "2d", "1/3", "2/3", 0.2812], ["O", "2d", "1/3", "2/3", 0.1156], ["O", "6g", 0.1145, 0.3798, 0.3415]], "relaxed_in": "r²SCAN", "starting_structure": "a guess, made by putting other elements into another crystal's structure, and relaxing or resizing it with learned potentials"}, "ground_state": {"method": "r²SCAN", "program": "dft", "energy_above_hull_meV_per_atom": 0, "magnetic_order": "ferromagnetic", "kind_of_order_is_decided_in_this_method": false}, "notes_on_the_results": {"notes": ["By Löwdin's projections, O1's p orbital along the axis of Vzz holds 1.44 electrons, and the two across it 1.75 each on average; O2's p orbital along the axis of Vzz holds 1.44 electrons, and the two across it 1.79 each on average. These counts move charge from anions to cations, so they compare only between sites with like neighbours, and to about 0.03 electron. In our tests such counts followed large changes of a gradient, but not always those of about 10%.", "The remaining notes are on the crystal's structure and ground state.", "The magnetic order is undecided, since the lowest states are too close to rank with confidence."]}, "run_times": {"this_property": ["r²SCAN single point with electric field gradients (12 atoms, 192 k-points, spin-polarised): 35 s on 16 vCPUs (Intel Xeon).", "r²SCAN single point (12 atoms, 192 k-points, spin-polarised): 29 s on 16 vCPUs (Intel Xeon).", "Together these used 17 vCPU-minutes."]}}